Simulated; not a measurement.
{"conductor": "RuAl (CsCl type)", "space_group": "Pm-3m (221)", "shape": "a free-standing (110) film", "atoms_in_the_bare_cut's_repeat": "Al5Ru5", "nominal_thickness_nm_at_r²SCAN's_lattice": 1.05, "series": ["The (110) films of RuAl (CsCl type)", "Conductors' bare films of about 1.15 nm in thickness"], "about": "The ballistic conductance counts the channels that are open along the current, with the atoms at rest. It's the most that this perfect periodic structure could pass, with ideal contacts, and isn't a resistivity: a real line conducts far less once it's longer than a mean free path, and roughness can scatter its surface's states most.", "method": "Plane-wave PAW DFT in VASP, in r²SCAN, PBEsol, RPBE and PBEsol+SOC, at 450 eV, with the datasets Al and Ru_pv, about 15 Å of vacuum and no dipole correction. The structure is r²SCAN's, and in PBEsol and RPBE it's scaled evenly to that method's own bulk volume, without being relaxed again. PBEsol+SOC adds spin–orbit coupling to PBEsol's converged potential, without further self-consistency. The self-consistent run, which gives the work function, has a Gaussian smearing of 0.06 eV, and k-points that span 60 Å or more. In its fixed potential we took the bands and their slopes at 1544 k-points in r²SCAN, on a mesh that is 3 times as fine near the Fermi level. Our own script then continued each level linearly across its cell of that mesh, found the chemical potential at 300 K, and averaged the number of open channels over the electrons' energies. The bulk's values are calculated likewise, along the same direction. The nominal thickness is that of a layer that holds the conductor's atoms at the bulk's mean volume for an atom. The excess energy is at 0 K, over as much of the bulk crystal as its atoms make. 1 fΩ m² is 10⁻¹⁵ Ω m², and one quantum is 77.5 µS.", "structure_found_by": "It's a flat cut through the crystal. It keeps r²SCAN's bulk lattice along its plane, in the shortest repeat. PBEsol relaxed all its atoms, both as cut and from a shaken start with no symmetry. The shaken one ended no lower, to within 5 meV, so r²SCAN then relaxed the other. Longer repeats and other packings weren't searched, so it needn't be the lowest form, and a real film might reconstruct or break up. r²SCAN's relaxation has 0.1 eV of smearing, and k-points that span 40 Å or more. With those it also tried a start with parallel moments and one with mixed signs. The cell is 0.011 eV lower with moments, so it was relaxed again with them, and the other methods start from those. Each method's final run also started from larger moments, whose state is taken, with no further relaxation, if it's over 3 meV lower. Another magnetic order may be lower still.", "tests": "Our sums gave free electrons' exact conductance within 1% in one, two and three dimensions, but they can miscount at a node or a small gap, usually upwards, unless the mesh there is very fine. Several metals' bulk conductances are within about 1% of those that a second code, our DFT code, gave by another method, and CoSi's and CuAl2's within 3%. A finer mesh moved most tested bulks' by at most about 1%. In seven films, of Cu, Ru, Mo, NiAl, MoP, CoSi and NbAs, a cutoff of 600 eV, 5 Å more vacuum, denser k-points or a finer mesh for the bands moved r²SCAN's conductance by at most 1.1%, its excess energy by 0.4% and its work function by 0.03 eV (0.7%). ", "lab_check": "The conductance hasn't been checked against measurements. The work functions missed our check, on 24 clean faces of ten elements, in films of 1.5 nm or more, against Derry, Kern and Worth's recommended values (as arXiv:1902.07811 quotes them). On average r²SCAN's were 0.28 eV (5.9%) off, PBEsol's 0.20 eV (4.2%) and RPBE's 0.41 eV (8.7%), mostly too low, where our mark was 5%. Their changes between faces were 38 to 43% off, against a mark of 35%, though about 89% had the right sign.", "doubts": ["Some of these results are doubtful; see the notes after them."], "results": {"r²SCAN": {"ballistic_conductance_along": {"[001]": {"in_quanta_of_2e2_over_h_per_nm_of_width": 15.3, "per_area_of_the_cross_section_per_fOhm_m2": 1.13, "the_bulk's_per_fOhm_m2": 1.27, "over_the_bulk's": 0.89, "quanta_with_the_chemical_potential_shifted_by_eV": {"-0.2": 16.6, "-0.1": 15.8, "+0.1": 13.5, "+0.2": 12.1}, "percent_in_the_up_spin": 48, "conductivity_over_the_bulk's_if_all_states_had_one_lifetime": 0.69}, "[1-10]": {"in_quanta_of_2e2_over_h_per_nm_of_width": 12.5, "per_area_of_the_cross_section_per_fOhm_m2": 0.917, "the_bulk's_per_fOhm_m2": 1.36, "over_the_bulk's": 0.674, "quanta_with_the_chemical_potential_shifted_by_eV": {"-0.2": 13.9, "-0.1": 13.1, "+0.1": 10.7, "+0.2": 9.19}, "percent_in_the_up_spin": 41, "conductivity_over_the_bulk's_if_all_states_had_one_lifetime": 0.529}}, "density_of_states_at_the_chemical_potential_per_eV_and_atom_of_the_conductor": 0.877, "the_bulk's_density_of_states": 0.773, "work_function_eV": 4.79, "excess_energy_eV_per_atom": 0.386, "excess_energy_per_nominal_surface_J_m2": 2.46, "moments_in_the_atoms'_spheres_muB": {"least": -0.01, "most": 0.46, "sum": 1.17}}, "PBEsol": {"lengths_scaled_by": 0.9978, "ballistic_conductance_along": {"[001]": {"in_quanta_of_2e2_over_h_per_nm_of_width": 15.6, "per_area_of_the_cross_section_per_fOhm_m2": 1.15, "the_bulk's_per_fOhm_m2": 1.28, "over_the_bulk's": 0.899, "quanta_with_the_chemical_potential_shifted_by_eV": {"-0.2": 17.1, "-0.1": 16.6, "+0.1": 14.8, "+0.2": 13.3}, "conductivity_over_the_bulk's_if_all_states_had_one_lifetime": 0.662}, "[1-10]": {"in_quanta_of_2e2_over_h_per_nm_of_width": 12.5, "per_area_of_the_cross_section_per_fOhm_m2": 0.918, "the_bulk's_per_fOhm_m2": 1.37, "over_the_bulk's": 0.67, "quanta_with_the_chemical_potential_shifted_by_eV": {"-0.2": 14.0, "-0.1": 14.3, "+0.1": 11.0, "+0.2": 8.87}, "conductivity_over_the_bulk's_if_all_states_had_one_lifetime": 0.513}}, "density_of_states_at_the_chemical_potential_per_eV_and_atom_of_the_conductor": 0.959, "the_bulk's_density_of_states": 0.794, "work_function_eV": 4.83, "excess_energy_eV_per_atom": 0.398, "excess_energy_per_nominal_surface_J_m2": 2.54, "moments_in_the_atoms'_spheres_muB": "none"}, "RPBE": {"lengths_scaled_by": 1.0125, "ballistic_conductance_along": {"[001]": {"in_quanta_of_2e2_over_h_per_nm_of_width": 15.2, "per_area_of_the_cross_section_per_fOhm_m2": 1.11, "the_bulk's_per_fOhm_m2": 1.24, "over_the_bulk's": 0.892, "quanta_with_the_chemical_potential_shifted_by_eV": {"-0.2": 16.9, "-0.1": 16.4, "+0.1": 14.5, "+0.2": 12.6}, "conductivity_over_the_bulk's_if_all_states_had_one_lifetime": 0.651}, "[1-10]": {"in_quanta_of_2e2_over_h_per_nm_of_width": 12.3, "per_area_of_the_cross_section_per_fOhm_m2": 0.895, "the_bulk's_per_fOhm_m2": 1.33, "over_the_bulk's": 0.674, "quanta_with_the_chemical_potential_shifted_by_eV": {"-0.2": 13.8, "-0.1": 14.2, "+0.1": 10.6, "+0.2": 8.43}, "conductivity_over_the_bulk's_if_all_states_had_one_lifetime": 0.516}}, "density_of_states_at_the_chemical_potential_per_eV_and_atom_of_the_conductor": 1.04, "the_bulk's_density_of_states": 0.855, "work_function_eV": 4.6, "excess_energy_eV_per_atom": 0.334, "excess_energy_per_nominal_surface_J_m2": 2.08, "moments_in_the_atoms'_spheres_muB": "none"}, "PBEsol+SOC": {"lengths_scaled_by": 0.9978, "ballistic_conductance_along": {"[001]": {"in_quanta_of_2e2_over_h_per_nm_of_width": 15.5, "per_area_of_the_cross_section_per_fOhm_m2": 1.14, "the_bulk's_per_fOhm_m2": 1.26, "over_the_bulk's": 0.903, "quanta_with_the_chemical_potential_shifted_by_eV": {"-0.2": 16.3, "-0.1": 15.5, "+0.1": 14.4, "+0.2": 13.2}, "conductivity_over_the_bulk's_if_all_states_had_one_lifetime": 0.642}, "[1-10]": {"in_quanta_of_2e2_over_h_per_nm_of_width": 11.7, "per_area_of_the_cross_section_per_fOhm_m2": 0.863, "the_bulk's_per_fOhm_m2": 1.34, "over_the_bulk's": 0.646, "quanta_with_the_chemical_potential_shifted_by_eV": {"-0.2": 12.6, "-0.1": 12.6, "+0.1": 10.2, "+0.2": 8.38}, "conductivity_over_the_bulk's_if_all_states_had_one_lifetime": 0.476}}, "density_of_states_at_the_chemical_potential_per_eV_and_atom_of_the_conductor": 0.976, "the_bulk's_density_of_states": 0.787}}, "agreement_on_the_conductance_per_area": {"[001]": {"range_across_methods_as_percent_of_their_mean": 4, "it_is": "below the bulk's in every method"}, "[1-10]": {"range_across_methods_as_percent_of_their_mean": 6, "it_is": "below the bulk's in every method"}}, "inside_the_film": {"about": "In r²SCAN. The shares of the conductance along [001] weigh each state by its projections on the atoms' spheres, which favour d orbitals.", "layers": 5, "spacings_of_the_top_layers_in_the_bulk_and_here_A": [[2.109, 2.093], [2.109, 2.099], [2.109, 2.099]], "percent_of_the_conductance_by_layer_from_the_top": [["AlRu", 21.5], ["AlRu", 19.2], ["AlRu", 18.6], ["AlRu", 19.2], ["AlRu", 21.5]]}, "structure_in_r²SCAN": {"repeat_A": [[2.983, 0.0, 0.0], [0.0, 4.2186, 0.0]], "currents'_directions": {"[001]": [1.0, 0.0, 0.0], "[1-10]": [0.0, 1.0, 0.0]}, "atoms_A": [["Al", 1.492, 2.109, 7.52], ["Ru", 0.0, 0.0, 7.496], ["Al", 1.492, 0.0, 9.598], ["Ru", 0.0, 2.109, 9.604], ["Al", 1.492, 2.109, 11.7], ["Ru", 0.0, 0.0, 11.7], ["Al", 1.492, 0.0, 13.802], ["Ru", 0.0, 2.109, 13.796], ["Al", 1.492, 2.109, 15.88], ["Ru", 0.0, 0.0, 15.904]], "their_moments_muB": [-0.01, 0.44, -0.01, 0.14, 0.0, 0.01, -0.01, 0.14, -0.01, 0.44]}, "notes_on_the_results": {"doubts": ["It has moments in r²SCAN, unlike the bulk in these runs. r²SCAN tends to overestimate a metal's moments, so they may be too large or spurious.", "The methods differ by over half on the largest moment, which is part of their spread."]}, "run_times": ["r²SCAN relaxation of a bulk crystal, in VASP (2 atoms): 20 s on 16 vCPUs (AMD EPYC).", "r²SCAN bands of a bulk crystal, in VASP (2 atoms): 431 s on 16 vCPUs (Intel Xeon).", "PBEsol relaxation of a bulk crystal, in VASP, 2 runs (2 atoms): 6 to 12 s each on 16 vCPUs (AMD EPYC, Intel Xeon).", "PBEsol bands of a bulk crystal, in VASP (2 atoms): 132 s on 16 vCPUs (Intel Xeon).", "RPBE relaxation of a bulk crystal, in VASP, 2 runs (2 atoms): 7 to 16 s each on 16 vCPUs (AMD EPYC).", "RPBE bands of a bulk crystal, in VASP (2 atoms): 176 s on 16 vCPUs (Intel Xeon).", "PBEsol bands with spin–orbit coupling of a bulk crystal, in VASP (2 atoms): 924 s on 16 vCPUs (AMD EPYC).", "PBEsol relaxation of a film, in VASP, 2 runs (10 atoms): 116 to 277 s each on 16 vCPUs (AMD EPYC).", "r²SCAN relaxation of a film, in VASP, 2 runs (10 atoms): 289 to 667 s each on 16 vCPUs (AMD EPYC, Intel Xeon).", "r²SCAN single point of a film, in VASP, 3 runs (10 atoms): 436 to 1,303 s each on 16 vCPUs (AMD EPYC).", "r²SCAN bands of a film, in VASP (10 atoms): 8,552 s on 16 vCPUs (AMD EPYC).", "r²SCAN single point of a bulk crystal, in VASP (2 atoms): 220 s on 16 vCPUs (AMD EPYC).", "PBEsol bands of a film, in VASP (10 atoms): 7,106 s on 16 vCPUs (AMD EPYC).", "PBEsol single point of a film, in VASP (10 atoms): 468 s on 16 vCPUs (AMD EPYC).", "PBEsol single point of a bulk crystal, in VASP (2 atoms): 42 s on 16 vCPUs (AMD EPYC).", "RPBE bands of a film, in VASP (10 atoms): 6,956 s on 16 vCPUs (AMD EPYC).", "RPBE single point of a film, in VASP (10 atoms): 378 s on 16 vCPUs (AMD EPYC).", "RPBE single point of a bulk crystal, in VASP (2 atoms): 80 s on 16 vCPUs (AMD EPYC).", "PBEsol bands with spin–orbit coupling of a film, in VASP (10 atoms): 17,836 s on 16 vCPUs (Intel Xeon)."]}